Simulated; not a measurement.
{"formula": "C8H14O4", "space_group": "P2_1/c", "property": "refractive index and optical absorption", "method": {"name": "r²SCAN+rVV10 by independent particles, moved to HSE06's gap, without excitons, local fields, phonons or spin–orbit coupling", "program": "dft", "known_error": "In our tests on three crystals of molecules or rare-gas atoms the refractive index was 6 to 9% too high, partly because their relaxed cells are denser than the measured ones."}, "notes": ["The onsets rest on HSE06's gap, which is too narrow in such crystals, and leave out excitons, which lower a real edge and so take back much of that error, or reverse it. In our two tests, that gap lay 0.3 and 0.4 eV above the measured edge of absorption.", "Coordinates of k are in the reciprocal axes of the conventional cell.", "The remaining notes are on the crystal's structure and ground state.", "In a crystal of molecules, the gap in r²SCAN+rVV10 was typically 35 to 45% narrower than by G₀W₀ in our tests."], "values": {"refractive_index_at_long_wavelengths": 1.58, "electronic_permittivity": 2.5, "refractive_index_at_589_nm": 1.59, "refractive_index_at_589_nm_by_polarisation": {"at 37° from a": 1.56, "at 40° from c": 1.6, "along b": 1.62}, "birefringence_at_long_wavelengths": 0.049, "birefringence_at_589_nm": 0.051, "abbe_number": 69, "onset_of_direct_absorption_at_1_per_μm_eV": 7.34, "onset_above_band_gap_eV": 0.36, "onset_of_direct_absorption_at_10_per_μm_eV": 8.09, "direct_absorption_at_589_nm_per_μm": 0, "efficiency_of_an_ideal_solar_cell_0.5_μm_thick_by_direct_absorption_percent": 0.0}, "structure": {"cell": {"a": 8.53, "b": 5.03, "c": 9.587, "beta": 93.22}, "sites": [["C", "4e", 0.0712, 0.0832, 0.0229], ["C", "4e", 0.1417, 0.0073, 0.1668], ["C", "4e", 0.2804, 0.183, 0.2103], ["C", "4e", 0.3713, 0.0968, 0.3404], ["H", "4e", 0.0386, 0.2058, 0.5219], ["H", "4e", 0.0528, 0.0196, 0.2447], ["H", "4e", 0.1614, 0.0586, 0.947], ["H", "4e", 0.1804, 0.7001, 0.6653], ["H", "4e", 0.2448, 0.1101, 0.7256], ["H", "4e", 0.3648, 0.1896, 0.1285], ["H", "4e", 0.4446, 0.6837, 0.0411], ["O", "4e", 0.3365, 0.5972, 0.9105], ["O", "4e", 0.4927, 0.2493, 0.8729]], "relaxed_in": "r²SCAN+rVV10", "starting_structure": "a measured one from the Crystallography Open Database"}, "ground_state": {"method": "r²SCAN+rVV10", "program": "dft", "energy_above_hull_meV_per_atom": 88, "magnetic_order": "none"}, "notes_on_the_results": {"notes": ["Every transition is moved up by 1.31 eV, which makes the least direct gap 6.98 eV, as in HSE06. That is also its band gap.", "The transition across r²SCAN+rVV10's least direct gap, at a point near k = (0.5, 0.39, 0), is weak: its Kane energy 2|p|²/m is 0.04 eV, as a mean over polarisations. That is summed over the 2 transitions within about 0.03 eV of the lowest. The first transition at that point whose mean Kane energy is 1 eV or more lies 1.46 eV higher.", "Direct absorption that is under 1 per μm, but can still matter in a thick piece, begins at the least direct gap of 6.98 eV.", "Some polarisation reaches 1 per μm at 7.12 eV, and each has done so by 7.35 eV. But they don't all reach it at once until 7.52 eV.", "Up to 14 eV, the mean ε₂, smoothed by 0.1 eV, has peaks of 3.1 at 8.5 eV, 1.7 at 9.5 eV, 2.1 at 10.1 eV and 1.8 at 11.1 eV.", "The remaining notes are on the crystal's structure and ground state.", "Its volume ends 6% smaller than in the measured structure from which it began. The calculation leaves out thermal and zero-point expansion."]}, "run_times": {"this_property": ["HSE06 single point with band energies (52 atoms, 18 k-points, bands at 8 k-points): 28 s on 16 vCPUs (Intel Xeon).", "r²SCAN+rVV10 single point with independent-particle optics (52 atoms, 48 k-points, 24-point k-mesh for the optics, 187 bands, k·p interpolation between the k-points): 33 s on 16 vCPUs (Intel Xeon).", "r²SCAN+rVV10 single point with independent-particle optics (52 atoms, 48 k-points, 1 k-point for the optics, 83 empty bands): 27 s on 16 vCPUs (Intel Xeon).", "Together these used 23 vCPU-minutes."]}}